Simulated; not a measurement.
{"formula": "Nb6RhPd", "space_group": "Pm-3", "property": "surface energy and work function", "of": {"face": "(1 0 0)", "terminations": ["Nb, with Nb2Rh at 1.28 Å beneath it as cut", "Nb2Pd, with Nb at 1.30 Å beneath it as cut"]}, "method": {"name": "r²SCAN on a slab", "program": "dft", "known_error": "In our r²SCAN tests, work functions were 0.2 eV too low on average and up to 0.7 (37 faces of 16 crystals), and five elements' mean surface energies within 21% of measurement; compounds' are untested."}, "notes": ["The surface stress is rough: in our test on one face of a metal, it went from 0.8 to 1.9 N/m with the mesh and the thickness.", "The cut breaks 33.8 Nb–Nb (2.60 to 3.16 Å), 15.0 Nb–Pd (2.89 Å) and 7.5 Nb–Rh (2.88 Å) bonds per nm², for the two new faces together.", "The slab's two sides differ, so its energy and stress are their means, and any pair of numbers is in the order of the terminations.", "The slab is bare and stoichiometric. A learned potential (PET-OMat) chose its cut and starting positions, from which r²SCAN relaxed it, with its middle held. A reconstruction may have been missed, and no other thickness was tried."], "values": {"mean_surface_energy_J_per_m2": 2.54, "work_function_eV": [3.86, 4.26], "mean_tensile_surface_stress_averaged_over_directions_N_per_m": 2.9, "outer_atoms_move_out_from_slab_middle_A": [{"Nb": -0.14}, {"Nb": -0.17, "Pd": -0.14}]}, "structure": {"cell": {"a": 5.16}, "sites": [["Nb", "6f", 0.2482, 0, 0.5], ["Rh", "1a", 0, 0, 0], ["Pd", "1b", 0.5, 0.5, 0.5]], "relaxed_in": "r²SCAN", "starting_structure": "a calculated one from the Materials Project", "slab": {"atoms": 24, "thickness_A": 15.5, "surface_cell": {"a": 5.16, "b": 5.16, "gamma": 90.0}}}, "ground_state": {"method": "r²SCAN", "program": "dft", "energy_above_hull_meV_per_atom": 14, "magnetic_order": "none"}, "notes_on_the_results": {"notes": ["Another cut of this face gives 2.59 J/m², as the mean of its two sides."]}, "run_times": {"this_property": ["The learned potential PET-OMat, first guess at the structure, which DFT may not use (8 atoms): 7 s on 4 vCPUs (AMD EPYC).", "The learned potential PET-OMat, screening and relaxations of candidate slabs, 3 runs (at most 112 atoms): from 40 s (1 face) to 2.6 min (9 faces) on 16 vCPUs (AMD EPYC), summing to 4.3 min.", "r²SCAN relaxation in a fixed cell, 7 runs (cell with vacuum): from 28 s (24 atoms, 35 k-points, 6 steps) to 7.5 min (64 atoms, 15 k-points, 7 steps) on 16 vCPUs, summing to 13 min.", "r²SCAN single point, 9 runs: from 23 s (32 atoms, 64 k-points, cell with vacuum) to 2.0 min (64 atoms, 40 k-points, cell with vacuum) on 16 vCPUs, summing to 7.8 min.", "r²SCAN single point, 3 runs (8 atoms): from 56 s (1,573 k-points) to 2.2 min (1,408 k-points) on 4 vCPUs (Intel Xeon), summing to 4.8 min.", "Together these used 6.9 vCPU-hours.", "These runs were for 7 cuts of its faces together."]}}